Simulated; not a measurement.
{"formula": "Zr3PtCu2Al3", "space_group": "P-62m", "property": "electric field gradients and quadrupole couplings", "method": {"name": "r²SCAN", "program": "dft", "known_error": "These runs use's own PAW data, which differ from the ground state's."}, "notes": ["The gradients are for atoms at rest. Vzz is the tensor's principal value of largest size. A coupling is the size of eQVzz/h, for the isotope's tabulated quadrupole moment Q (Stone, IAEA, INDC(NDS)-0833, 2021).", "Spin–orbit coupling is left out, which can move the gradients at and beside Pt. In our tests it moved some heavy elements' by next to nothing, and Bi's in Bi₂Se₃ by over half.", "We haven't compared a gradient at Pt with measurement, so the known error doesn't cover it."], "caution": "Some of these results are doubtful; see the notes after them.", "values": {"sites": {"Zr": {"Vzz_1e21_V_per_m2": -6.3, "asymmetry": 0.39, "isotope": "91Zr", "quadrupole_coupling_size_MHz": 26.8, "highest_NQR_line_MHz": 7.83}, "Pt": {"Vzz_1e21_V_per_m2": -12.9, "asymmetry": 0.0, "Vzz_axis": "along c"}, "Cu": {"Vzz_1e21_V_per_m2": -2.75, "asymmetry": 0.0, "isotope": "63Cu", "quadrupole_coupling_size_MHz": 14.6, "highest_NQR_line_MHz": 7.32}, "Al": {"Vzz_1e21_V_per_m2": -0.63, "asymmetry": 0.9, "isotope": "27Al", "quadrupole_coupling_size_MHz": 2.23, "highest_NQR_line_MHz": 0.6}}}, "structure": {"cell": {"a": 6.594, "c": 4.047}, "sites": [["Zr", "3f", 0.421, 0, 0], ["Pt", "1a", 0, 0, 0], ["Cu", "2d", "1/3", "2/3", 0.5], ["Al", "3g", 0.7504, 0, 0.5]], "relaxed_in": "r²SCAN", "starting_structure": "a calculated one from the Open Quantum Materials Database"}, "ground_state": {"method": "r²SCAN", "program": "dft", "energy_above_hull_meV_per_atom": 0, "magnetic_order": "none"}, "notes_on_the_results": {"notes": ["By Löwdin's projections in the DFT code, Pt's d orbitals hold 8.92 electrons, and dxy + dx²−y² − (dxz + dyz)/2 − dz² is −0.02, with z along the axis of Vzz. These counts move charge from anions to cations, so they compare only between sites with like neighbours, and to about 0.03 electron. A positive imbalance makes Vzz more positive, but uneven p orbitals, which aren't counted, often outweigh it.", "The gradient at Pt is what is left of large parts that cancel.", "At Zr, Cu and Al, a coarser mesh of k-points may change the gradient by up to a quarter, or by 0.04 × 10²¹ V/m² where it is small.", "Where the asymmetry is near 1, Vzz's sign and axis say little."]}, "run_times": {"this_property": ["r²SCAN single point with electric field gradients (9 atoms, 3,380 k-points): 2.5 min on 4 vCPUs (Intel Xeon).", "r²SCAN single point with electric field gradients on a coarser k-mesh as a check (9 atoms, 1,600 k-points): 34 s on 4 vCPUs (Intel Xeon).", "r²SCAN single point (9 atoms, 768 k-points): 25 s on 4 vCPUs (AMD EPYC).", "Together these used 14 vCPU-minutes."]}}